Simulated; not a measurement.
{"formula": "HfZrAl4", "space_group": "F-43m", "property": "relaxed structure and formation energy", "method": {"name": "r²SCAN", "program": "dft", "known_error": "On alloys and other crystals with few anions or none in our tests, it missed measured formation enthalpies by 0.05 eV per atom and volumes by 1.5% on average. Its competing phases and elements may have used any of our builds. Put on one zero, their energies agreed within 0.13 meV per atom in nine of ten, but about one magnetic run in fifty ended in another state."}, "notes": ["A learned potential took the relaxation's first steps, and DFT finished it. No distortion of lower symmetry was looked for, except any that an order of spins or orbitals brings, so the crystal may be unstable against one.", "The values with spin–orbit coupling rest on a further run, with no atom moved. All the others leave it out.", "The hull is built from a list of measured and predicted phases of these elements, in the same method. Most of those were relaxed by a learned potential and then loosely by DFT, which in a few left the potential's cell as it was.", "In our tests the cohesive energies of 22 transition metals missed by 0.4 eV per atom on average, and a compound carries its elements' errors in proportion.", "The states at the Fermi level are averaged over about 0.1 eV.", "The formation energy is relative to hcp Hf, ω-Zr (lower in r²SCAN than its usual form) and fcc Al.", "Our list of phases has no other structure of this formula, so none was compared."], "values": {"formation_energy_eV_per_atom": -0.555, "energy_above_hull_meV_per_atom": 5, "cohesive_energy_eV_per_atom": 4.96, "band_gap_eV": 0.0, "states_at_fermi_level_per_eV_per_atom": 0.2, "unenhanced_sommerfeld_coefficient_mJ_per_K2_per_mol_of_atoms": 0.47, "density_g_per_cm3": 6.03, "volume_Å3_per_atom": 17.34, "magnetic_order": "none", "formation_energy_with_spin_orbit_eV_per_atom": -0.555, "band_gap_with_spin_orbit_eV": 0.0, "states_at_fermi_level_with_spin_orbit_per_eV_per_atom": 0.18, "dimensions_of_bonding": 3, "is_polar": false, "nearest_neighbours_Å": {"Al–Al": 2.64, "Hf–Al": 3.1, "Zr–Al": 3.1}, "neighbours": {"Hf": "12 Al at 3.10 Å and 4 Zr at 3.23 Å", "Zr": "12 Al at 3.10 Å and 4 Hf at 3.23 Å", "Al": "6 Al at 2.64 Å, 3 Hf at 3.10 Å and 3 Zr at 3.10 Å [icosahedron]"}, "lowest_mixture_of_other_formulas": [{"formula": "HfAl2", "space_group": "P6_3/mmc", "share_of_atoms": 0.5, "formation_energy_eV_per_atom": -0.512, "structure_is_from": "the Materials Project"}, {"formula": "ZrAl2", "space_group": "P6_3/mmc", "share_of_atoms": 0.5, "formation_energy_eV_per_atom": -0.607, "structure_is_from": "the Materials Project"}], "energy_above_that_mixture_meV_per_atom": 5}, "structure": {"cell": {"a": 7.467}, "sites": [["Hf", "4a", 0, 0, 0], ["Zr", "4c", 0.25, 0.25, 0.25], ["Al", "16e", 0.6251, 0.6251, 0.6251]], "relaxed_in": "r²SCAN", "before_relaxation": {"source": "a calculated one from the Alexandria database", "space_group": "F-43m", "cell": {"a": 7.497}, "sites": [["Hf", "4a", 0, 0, 0], ["Zr", "4c", 0.25, 0.25, 0.25], ["Al", "16e", 0.6251, 0.6251, 0.6251]]}}, "notes_on_the_results": {"notes": ["The relaxed crystal is itself among the listed phases, one from Alexandria.", "No lower state came from starting with parallel or opposed spins.", "It has no gap, as the valence and conduction bands overlap, by at least 0.31 eV.", "With spin–orbit coupling it has no gap, as the valence and conduction bands overlap by at least 0.34 eV. Without it there is none, as they overlap by at least 0.31 eV. The two overlaps come from different k-points, so a change in them needn't all be the coupling's."]}, "run_times": {"relaxation_and_ground_state": ["The learned potential PET-MAD, first guess at the structure, which DFT may not use (6 atoms): 13 s on 4 vCPUs (AMD EPYC).", "r²SCAN single point, 10 runs: from 4 s (6 atoms, 7×7×7 k-mesh, light settings) to 23 s (12 atoms, 256 k-points, spin-polarised, light settings) on 4 vCPUs (AMD EPYC), summing to 95 s.", "r²SCAN relaxation (6 atoms, 7×7×7 k-mesh, 4 steps): 7 s on 4 vCPUs (AMD EPYC).", "r²SCAN single point with band energies, 4 runs (6 atoms, 432 k-points): from 6 s (bands at 21 k-points) to 16 s (bands at 233 k-points) on 4 vCPUs (AMD EPYC), summing to 38 s.", "r²SCAN single point with density of states (6 atoms, 6×6×6 k-mesh, 12×12×12 k-mesh for the density of states): 8 s on 4 vCPUs (AMD EPYC).", "r²SCAN+SOC single point with density of states (6 atoms, 6×6×6 k-mesh, 12×12×12 k-mesh for the density of states): 9 s on 16 vCPUs (AMD EPYC).", "r²SCAN+SOC single point with band energies (6 atoms, 6×6×6 k-mesh, bands at 10 k-points): 9 s on 4 vCPUs (AMD EPYC).", "Together these used 14 vCPU-minutes."]}}